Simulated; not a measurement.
{"formula": "LaPdP", "space_group": "P-6m2", "property": "orbital make-up of the electronic states", "method": {"name": "r²SCAN, with Löwdin's projections of the states", "program": "our DFT code", "known_error": "In our tests on 61 crystals, our DFT code and VASP agreed within 0.05 eV on a centre and 1 point on a share nine times in ten, but another choice of orbitals often changes a share by 10 to 60% of itself, and typically moves a centre by 0.1 eV, or by 0.3 for an early metal's d and 0.7 for a metal's p."}, "notes": ["Our DFT code projects the states on free atoms' orbitals, made orthogonal by Löwdin's method, and our own script averages over energy, so counts and shares are approximate.", "A shell's centre is the mean energy of the middle 80% of its filled states, over all its element's atoms, and its marks are the means around their 10% and 90% points. Its count includes its share of the bonds, so a formally empty shell has one too.", "Energies are from the Fermi level, and states are counted down to −12 eV, or −17 for La 5d and P 3p. A shell may have gaps between its marks, so its centre is a mean and needn't be a level. Weight in a distant band can pull a mark far out, and the centre too.", "Densities of states are of both spins, and are converged to about 5%, except beside narrow peaks and in dips. Those at the Fermi level are averaged over about 0.1 eV, so beside a steep edge they take in its tail.", "The rest of the states lies in shells that aren't named, such as most elements' outer s, or in no orbital, as between the atoms. Most metals' empty p shells aren't projected on, so their neighbours' counts and shares take in part of that weight.", "The d shell of La is wide enough to take in part of the neighbours' states, so its weight in the filled states and at the Fermi level can be too high.", "The f shell of La is empty in the free atom, so its count is mixed in from other states, and its weight in the filled states and at the Fermi level depends much on the projection."], "caution": "The crystal's structure or ground state is in some doubt; see the notes after the results.", "values": {"filled_shells": {"La 5d": {"electrons_per_atom": 2.0, "centre_eV": -3.07, "lower_mark_eV": null, "upper_mark_eV": -0.9}, "La 4f": {"electrons_per_atom": 0.2, "centre_eV": -2.23, "lower_mark_eV": -5.2, "upper_mark_eV": -0.6}, "Pd 4d": {"electrons_per_atom": 9.2, "centre_eV": -3.71, "lower_mark_eV": -5.2, "upper_mark_eV": -1.9}, "P 3p": {"electrons_per_atom": 3.8, "centre_eV": -3.3, "lower_mark_eV": -5.4, "upper_mark_eV": -1.1}}, "states_at_the_fermi_level_per_eV_per_atom": 0.27, "mean_states_per_eV_per_atom_in_ranges_from_the_fermi_level": {"−1.5 to 0 eV": 0.44, "−0.3 to 0 eV": 0.13, "0 to 0.3 eV": 0.42, "0 to 1.5 eV": 0.45}, "shares_at_the_fermi_level_percent": {"La 5d": 56, "P 3p": 11, "Pd 4d": 6, "La 4f": 6, "the rest": 21}, "states_at_the_fermi_level_per_eV_per_atom_of_its_element": {"La 5d": 0.45, "La 4f": 0.047, "Pd 4d": 0.05, "P 3p": 0.091}}, "structure": {"cell": {"a": 4.262, "c": 4.039}, "sites": [["La", "1a", 0, 0, 0], ["Pd", "1d", "1/3", "2/3", 0.5], ["P", "1f", "2/3", "1/3", 0.5]], "relaxed_in": "r²SCAN", "starting_structure": "a calculated one from the Alexandria database"}, "ground_state": {"method": "r²SCAN", "program": "our DFT code", "energy_above_hull_meV_per_atom": 13, "magnetic_order": "none"}, "notes_on_the_results": {"notes": ["Part of La 5d lies far down, among the s bands, which pull its lower mark down to −8.1 eV, so that isn't given as a value.", "Within 1.5 eV of the Fermi level the density of states, per eV and atom and averaged over about 0.1 eV, is highest (0.94) at the lower end of that range. Within 1.5 eV of the Fermi level it is lowest (0.054) at +1.40 eV.", "The remaining notes are on the crystal's structure and ground state.", "The crystal lies 13 meV per atom above another structure of this formula, one from the Materials Project in space group P6_3/mmc."]}, "run_times": {"this_property": ["Our DFT code, r²SCAN single point with density of states (3 atoms, 900 k-points, 5,184-point k-mesh for the density of states): 18 s on 4 vCPUs (AMD EPYC)."]}}